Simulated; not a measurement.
{"formula": "Ba2RhZn4", "space_group": "I4/mmm", "property": "optical response and colour of a metal", "method": {"name": "r²SCAN", "program": "dft", "known_error": "In our tests on 21 metals, its reflectance near 633 nm missed the measured one by 4 percentage points in the median, but by 19 to 28 in copper, TiN and AuAl₂, and in an earlier test by 38 in VN."}, "notes": ["The spectrum is that of independent particles, without local fields or spin–orbit coupling. The free electrons' damping isn't calculated, but taken as 0.1 eV. The transitions between bands are smeared by 0.1 eV, and their lifetimes, which would smooth peaks and dips, are left out.", "A reflectance is a flat surface's at normal incidence, and the colour is that of its mirror reflection in daylight. They and ε are means over polarisations. The film is free-standing and has that mean ε, and the sunlight is AM1.5G. The sphere is far smaller than the wavelength, and a value for a range is a mean over photon energy.", "The lowest plasmon is taken as the first energy at which ε₁ rises through zero with an ε₂ under 2, or under 5 if that zero is sharp. The strongest peak of energy loss can lie far higher. Over 8 eV ε₁ often grazes zero, so the plasmon can be many eV wide, and another zero could have counted. Its energy hasn't been tested against measurement."], "values": {"unscreened_plasma_energy_of_free_electrons_eV": 2.52, "least_unscreened_plasma_energy_over_polarisations_eV": 2.39, "polarisation_of_plasmon_and_onset": "along c", "lowest_plasmon_eV": 10.15, "interband_onset_eV": null, "reflectance_percent": {"450 nm": 37, "550 nm": 37, "633 nm": 37, "650 nm": 37}, "permittivity_at_633_nm": {"ε1": 1.4, "ε2": 7.2}, "interband_ε2": {"0.5 eV": 31, "0.75 eV": 14, "1 eV": 13, "1.25 eV": 16, "1.5 eV": 14, "2 eV": 6.9, "3 eV": 7.3, "5 eV": 6.1}, "colour_CIELAB": {"L*": 67, "a*": -1, "b*": 0, "C*": 1}, "sunlight_absorbed_by_an_opaque_piece_percent": 57, "daylight_through_a_10_nm_film_percent": 48, "width_of_hyperbolic_range_eV": 0.0, "absorption_of_a_small_sphere_in_water_um2_per_um3": {"400 to 700 nm": 22, "700 to 1350 nm": 9.1}, "mean_interband_ε2_from_800_to_2500_nm": 16}, "structure": {"cell": {"a": 4.888, "c": 16.742}, "sites": [["Ba", "4e", 0, 0, 0.3558], ["Rh", "2a", 0, 0, 0], ["Zn", "4c", 0, 0.5, 0], ["Zn", "4e", 0, 0, 0.1416]], "relaxed_in": "r²SCAN", "starting_structure": "a calculated one from the Alexandria database"}, "ground_state": {"method": "r²SCAN", "program": "dft", "energy_above_hull_meV_per_atom": 85, "magnetic_order": "none"}, "notes_on_the_results": {"notes": ["The free electrons' plasma energy is 2.52 eV (2.4 across c and 2.7 along c). The plasmon is given for light polarised along c, where the crystal conducts best. That polarisation's ε₁ first rises through zero at 1.15 eV, but with an ε₂ of 13 that is too damped to count as a plasmon. The lowest zero that is sharp, or has little loss, is the plasmon at 10.15 eV.", "Up to 8 eV, the mean ε₂ of the transitions between bands has local peaks of 18 at 1.3 eV, 10 at 2.6 eV and 8.3 at 4.3 eV. For light polarised along c, the ε₂ of the transitions between bands is already over 1 at 0.3 eV, the lowest energy that is looked at, so no onset is given. A clear window, in which it stays under 1 just above the plasmon, is looked for only where the plasmon lies under 5 eV.", "At 633 nm, by axis, ε is 4.6 + 6.3i across c and −4.9 + 8.9i along c. Depending on the polarisation, it reflects 28% across c and 55% along c, a contrast of 27 points.", "Between 0.5 and 5 eV, a small sphere of it in water absorbs with its most prominent peak at 3.40 eV, where its cross-section for each volume is 39 μm² per μm³ and ε is 0.04 + 5.2i for the polarisation that absorbs most. By 5 eV that cross-section has risen further, to 80. The sphere's plasmon needs ε₁ near −3.5 and a small ε₂.", "From 1.49 eV to 2.51 eV, ε₁ is negative for one polarisation and positive for another, and that is the widest of several such stretches. But to count as hyperbolic it has to be larger in size than ε₂ in both, and no such range is 0.05 eV wide. Within that stretch it comes nearest at 1.87 eV, where ε is 3.6 + 6.1i across c and −5.8 + 10i along c."]}, "run_times": {"this_property": ["r²SCAN single point with independent-particle optics (7 atoms, 392 k-points, 196-point k-mesh for the optics, 114 bands, k·p interpolation between the k-points): 60 s on 4 vCPUs (Intel Xeon)."]}}